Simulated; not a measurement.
{"formula": "Cu3AgAu4", "space_group": "Pmma", "property": "relaxed structure and formation energy", "method": {"name": "r²SCAN", "program": "dft", "known_error": "On alloys and other crystals with few anions or none in our tests, it missed measured formation enthalpies by 0.05 eV per atom and volumes by 1.5% on average. Its competing phases and elements may have used any of our builds. Put on one zero, their energies agreed within 0.13 meV per atom in nine of ten, but about one magnetic run in fifty ended in another state."}, "notes": ["A learned potential took the relaxation's first steps, and DFT finished it. No distortion of lower symmetry was looked for, except any that an order of spins or orbitals brings, so the crystal may be unstable against one.", "The values with spin–orbit coupling rest on a further run, with no atom moved. All the others leave it out.", "The hull is built from a list of measured and predicted phases of these elements, in the same method. Most of those were relaxed by a learned potential and then loosely by DFT, which in a few left the potential's cell as it was.", "In our tests the cohesive energies of 22 transition metals missed by 0.4 eV per atom on average, and a compound carries its elements' errors in proportion.", "The states at the Fermi level are averaged over about 0.1 eV.", "A label such as Cu1 counts that element's sites, in the structure's order.", "The formation energy is relative to fcc Cu, fcc Ag and fcc Au.", "Our list of phases has no other structure of this formula, so none was compared."], "structure": {"cell": {"a": 9.146, "b": 5.708, "c": 4.696}, "sites": [["Cu", "2a", 0, 0, 0], ["Cu", "2e", 0.25, 0, 0.3696], ["Cu", "2f", 0.25, 0.5, 0.3803], ["Ag", "2b", 0, 0.5, 0], ["Au", "4h", 0, 0.2426, 0.5], ["Au", "4k", 0.25, 0.243, 0.8793]], "relaxed_in": "r²SCAN", "before_relaxation": {"source": "a calculated one from the Alexandria database", "space_group": "Pmma", "cell": {"a": 9.041, "b": 6.064, "c": 4.65}, "sites": [["Cu", "2a", 0, 0, 0], ["Cu", "2e", 0.25, 0, 0.3886], ["Cu", "2f", 0.25, 0.5, 0.3994], ["Ag", "2b", 0, 0.5, 0], ["Au", "4h", 0, 0.2394, 0.5], ["Au", "4k", 0.25, 0.2394, 0.8974]]}}, "values": {"formation_energy_eV_per_atom": -0.024, "energy_above_hull_meV_per_atom": 39, "cohesive_energy_eV_per_atom": 3.55, "band_gap_eV": 0.0, "states_at_fermi_level_per_eV_per_atom": 0.26, "unenhanced_sommerfeld_coefficient_mJ_per_K2_per_mol_of_atoms": 0.62, "density_g_per_cm3": 14.72, "volume_Å3_per_atom": 15.32, "magnetic_order": "none", "formation_energy_with_spin_orbit_eV_per_atom": -0.033, "band_gap_with_spin_orbit_eV": 0.0, "states_at_fermi_level_with_spin_orbit_per_eV_per_atom": 0.26, "dimensions_of_bonding": 3, "is_polar": false, "nearest_neighbours_Å": {"Cu–Au": 2.69, "Ag–Au": 2.77}, "neighbours": {"Cu1": "8 Au at 2.73 Å, 2 Ag at 2.85 Å and 2 Cu at 2.87 Å [cuboctahedron]", "Cu2": "8 Au (2 at 2.69, 4 at 2.74 and 2 at 2.77 Å) and 4 Cu (2 at 2.85 and 2 at 2.87 Å) [anticuboctahedron]", "Cu3": "8 Au (4 at 2.77 and 4 at 2.78 Å), 2 Cu at 2.85 Å and 2 Ag at 2.90 Å [anticuboctahedron]", "Ag": "8 Au (4 at 2.77 and 4 at 2.78 Å) and 4 Cu (2 at 2.85 and 2 at 2.90 Å) [cuboctahedron]", "Au1": "6 Cu (2 at 2.73, 2 at 2.74 and 2 at 2.78 Å), 2 Ag at 2.77 Å and 4 Au (1 at 2.77, 2 at 2.90 and 1 at 2.94 Å) [cuboctahedron]", "Au2": "6 Cu (1 at 2.69, 2 at 2.73 and 3 at 2.77 Å), 4 Au (1 at 2.77, 2 at 2.90 and 1 at 2.93 Å) and 2 Ag at 2.78 Å [anticuboctahedron]"}, "lowest_mixture_of_other_formulas": [{"formula": "Cu4AgAu5", "space_group": "P4/mmm", "share_of_atoms": 0.833, "formation_energy_eV_per_atom": -0.061, "structure_is_from": "Alexandria"}, {"formula": "CuAgAu2", "space_group": "P4/mmm", "share_of_atoms": 0.167, "formation_energy_eV_per_atom": -0.069, "structure_is_from": "Alexandria"}], "energy_above_that_mixture_meV_per_atom": 39}, "notes_on_the_results": {"notes": ["No lower state came from starting with parallel spins."]}, "run_times": {"relaxation_and_ground_state": ["The learned potential PET-MAD, first guess at the structure, which DFT may not use (16 atoms): 20 s on 4 vCPUs (AMD EPYC).", "r²SCAN single point, 4 runs (16 atoms): from 18 s (120 k-points, light settings) to 35 s (120 k-points, spin-polarised, light settings) on 4 vCPUs (Intel Xeon), summing to 1.7 min.", "r²SCAN single point (16 atoms, 378 k-points): 18 s on 16 vCPUs (Intel Xeon).", "r²SCAN relaxation, 2 runs (16 atoms, 6 steps): 17 s (150 k-points) and 35 s (378 k-points) on 16 vCPUs (Intel Xeon).", "r²SCAN single point with band energies (16 atoms, 180 k-points, bands at 170 k-points): 42 s on 16 vCPUs (Intel Xeon).", "r²SCAN single point with density of states (16 atoms, 90 k-points, 720-point k-mesh for the density of states): 17 s on 16 vCPUs (Intel Xeon).", "r²SCAN+SOC single point with density of states (16 atoms, 90 k-points, 720-point k-mesh for the density of states): 90 s on 16 vCPUs (Intel Xeon).", "Together these used 67 vCPU-minutes."]}}